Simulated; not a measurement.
{"formula": "NbZn2Ga", "space_group": "P4/mmm", "property": "Bader charges", "method": {"name": "r²SCAN, with Bader's analysis of the density", "program": "our DFT code", "known_error": "In our tests on over 100 crystals, our DFT code's and VASP's mean charges of an element differed by 0.01 e in the median, and by about 0.3 e at most, in perchlorates, where our DFT code's match a calculation with all the electrons."}, "notes": ["A Bader charge is not an oxidation state: in a salt it's usually smaller, and in an alloy it also counts how the atoms share the space.", "Our own script averages the atoms' charges, and gives any maximum of the density on a bond between two like atoms of a non-metal or metalloid to those atoms.", "Electrons between the atoms, as in an electride, count as an atom's unless the density has a maximum there."], "values": {"mean_charges_e": {"Nb": 0.78, "Zn": -0.21, "Ga": -0.36}, "mean_basin_volumes_Å3": {"Nb": 15.5, "Zn": 14.2, "Ga": 16.0}}, "structure": {"cell": {"a": 3.875, "c": 3.988}, "sites": [["Nb", "1a", 0, 0, 0], ["Zn", "2e", 0, 0.5, 0.5], ["Ga", "1c", 0.5, 0.5, 0]], "relaxed_in": "r²SCAN", "starting_structure": "a calculated one from the Open Quantum Materials Database"}, "ground_state": {"method": "r²SCAN", "program": "our DFT code", "energy_above_hull_meV_per_atom": 0, "magnetic_order": "none"}, "run_times": {"this_property": ["Our DFT code, r²SCAN single point with Bader charges (4 atoms, 3,528 k-points): 18 s on 4 vCPUs (AMD EPYC)."]}}